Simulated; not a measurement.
{"formula": "Tl4SiS4", "space_group": "Cc", "property": "second-order optical susceptibility", "method": {"name": "r²SCAN perturbation theory to third order, for the electrons at low frequency with the ions held, on the structure from r²SCAN+rVV10", "program": "The DFT code, with our own scripts for the figures over directions", "known_error": "In our tests on 17 crystals with gaps over 1.5 eV in r²SCAN, a main entry was typically 15% from the one measured with infrared light and at worst 3 times it, in NaNO₂, and small entries were far rougher."}, "notes": ["The response has local fields but no excitons, and keeps r²SCAN's own gap, which is about 2.2 eV on its k-mesh, though a mesh can miss the band edges.", "d is half of χ⁽²⁾, in Voigt's notation with x along a, y along b and z normal to both. Symmetry, and Kleinman's at low frequency, gives the entries that aren't listed, and all change sign in the inverted crystal.", "A powder's d is Kurtz and Perry's root mean square over orientations, which ignores phase matching. The largest d is a size, without its sign.", "A direction in square brackets is a lattice vector's.", "The tests that give the known error had no compound of Tl.", "The values leave out spin–orbit coupling.", "The remaining notes are on the crystal's structure and ground state.", "The gap in r²SCAN+rVV10 is typically 20 to 30% too narrow, by our tests.", "With spin–orbit coupling a gap in r²SCAN+rVV10 is usually too narrow, so it needn't be nearer the real one than the gap without."], "values": {"powder_d_pm_per_V": 11.5, "largest_d_with_pump_and_harmonic_polarised_alike_pm_per_V": 19.8, "light_polarised_for_that_d": "along [201]", "d_pm_per_V": {"d11": 17.4, "d32": 11.7, "d31": 5.22, "d33": -3.11, "d13": 1.79, "d12": 0.4}, "refractive_indices_for_light_polarised": {"at θ = 28° from z and φ = 180° from x": 2.62, "at θ = 62° from z and φ = 0° from x": 2.701, "along b": 2.748}, "miller_ratio_pm_per_V": 0.048}, "structure": {"cell": {"a": 12.526, "b": 11.184, "c": 7.513, "beta": 112.79}, "sites": [["Tl", "4a", 0, -0.0022, 0], ["Tl", "4a", 0.0902, 0.2909, 0.4738], ["Tl", "4a", 0.1625, 0.374, 0.9953], ["Tl", "4a", 0.2967, 0.1133, 0.9042], ["Si", "4a", 0.3731, 0.2102, 0.4487], ["S", "4a", 0.2066, 0.1475, 0.2644], ["S", "4a", 0.3523, 0.3484, 0.6271], ["S", "4a", 0.456, 0.2779, 0.2709], ["S", "4a", 0.4693, 0.0641, 0.6211]], "relaxed_in": "r²SCAN+rVV10", "starting_structure": "a calculated one from the Materials Project"}, "ground_state": {"method": "r²SCAN+rVV10", "program": "dft", "energy_above_hull_meV_per_atom": 0, "magnetic_order": "none"}, "notes_on_the_results": {"notes": ["Miller's ratio is the powder's d over the cube of the mean linear susceptibility. The run bounds its own numerical error at 0.02 pm/V in an entry of d."]}, "run_times": {"this_property": ["r²SCAN DFPT Raman tensors and χ⁽²⁾ with their ground state (18 atoms, 3×3×3 k-mesh, 5×5×5 k-mesh for the density and further k-points of its own for the field's response): 6.9 min on 16 vCPUs (Intel Xeon)."]}}